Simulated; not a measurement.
{"series": "Sn adatoms on faces of Co", "what_changes": "the face", "about": "These values are gathered from the members' own records, and the series may have further members that aren't given here. A pair of members is compared in the methods that have both. The methods disagree on it if two put it in opposite orders, each by more than any stated margin, and it's otherwise too close to tell if one is within that margin. Signs are counted likewise. A percentage is null where the mean size is within the margin. Agreement between methods doesn't show that they're right.", "quantities": [{"quantity": "barrier for hopping, in the easiest direction, in eV", "methods_and_checks": ["Plane-wave PAW in the DFT code. Sites and paths were searched on a learned potential that was corrected to each member's first method, and were converged in every semilocal one, while any hybrid's values are single points. A barrier for hopping is the highest saddle on the lowest route that was found from the adatom's lowest site to a copy of it, less that site's energy. On flat faces, mostly of metals, r²SCAN+rVV10's barriers have a median error of 26% against 87 measurements, which misses our mark of 20%."], "members": [{"member": "Co(0001)", "RPBE": 0.023, "r²SCAN+rVV10": 0.098}, {"member": "Co(10-10)", "RPBE": 0.13, "r²SCAN+rVV10": 0.062}, {"member": "fcc Co(100)", "RPBE": 0.336, "r²SCAN+rVV10": 0.41}, {"member": "fcc Co(111)", "RPBE": 0.046, "r²SCAN+rVV10": 0.092}], "agreement": {"margin": 0.02, "r²SCAN+rVV10 against RPBE": {"on_each_member's_sign": {"agree": 4, "disagree": 0}, "on_each_pair's_order": {"agree": 3, "disagree": 2, "too_close_to_tell": 1}, "mean_difference": 0.0317, "mean_absolute_difference_as_percent_of_the_mean_size": 49.2, "mean_absolute_difference_in_changes_between_members_as_percent_of_their_mean_size": 44.7}}}, {"quantity": "adsorption energy, in eV", "methods_and_checks": ["Plane-wave PAW in the DFT code. Sites and paths were searched on a learned potential that was corrected to each member's first method, and were converged in every semilocal one, while any hybrid's values are single points. An adsorption energy is from the clean slab and the free atom, and is negative where the atom binds. Against 26 measured adsorption energies of metal atoms, nearly all on metals, r²SCAN+rVV10's median error is 26% (0.53 eV; always guessing the measured median gives 15%), and it binds too strongly in 21. That misses our mark of 10%."], "members": [{"member": "Co(0001)", "RPBE": -3.378, "r²SCAN+rVV10": -4.234}, {"member": "Co(10-10)", "RPBE": -3.887, "r²SCAN+rVV10": -4.576}, {"member": "fcc Co(100)", "RPBE": -3.641, "r²SCAN+rVV10": -4.202}, {"member": "fcc Co(111)", "RPBE": -3.428, "r²SCAN+rVV10": -4.395}], "agreement": {"margin": 0.02, "r²SCAN+rVV10 against RPBE": {"on_each_member's_sign": {"agree": 4, "disagree": 0}, "on_each_pair's_order": {"agree": 4, "disagree": 2}, "mean_difference": -0.768, "mean_absolute_difference_as_percent_of_the_mean_size": 21.4, "mean_absolute_difference_in_changes_between_members_as_percent_of_their_mean_size": 79.6}}}]}